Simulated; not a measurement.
{"defect": "interstitial H", "stack": "amorphous SiO₂ between Ru(0001) electrodes with 1.1 more O per nm²", "series": ["Interstitial H, in a stack of amorphous SiO₂ between Ru(0001) electrodes with 1.1 more O per nm², by its depth"], "model": "The clean cell has 185 atoms and an area of 95 Å², with sides of 9.8 and 9.8 Å. It repeats the electrode and the oxide with no vacuum, so it's a shorted capacitor with two interfaces, whose outer planes of metal are 21.1 Å apart. The electrode is 5 atomic planes of hcp Ru(0001). It has r²SCAN's lattice. The oxide has 1 O atom beyond its formula for each interface. The learned potential PET-MAD melted the oxide and cooled it over 19 ps to its bulk's density, with springs that kept the electrode whole, the silica fully bonded and the layers from mixing. r²SCAN took the lowest of 2 such stacks, tried 14 local disturbances on it (none of the last round lowered it by over 0.06 eV), and relaxed its atoms and period. A later switch of two bonds lowered it by 0.7 eV, and is included. It is one model, and a real interface has many structures. A barrier comes from a straight line through the oxide's inner potentials, extended towards the metal, though in a glass they can bend. ", "method": "Plane-wave PAW DFT, with waves that fade out about a cutoff of 510 eV and end at 561, a shifted 2×2×1 k-mesh and 0.2 eV of Gaussian smearing, extrapolated to none. The meta-GGA r²SCAN and the screened hybrid HSE06 each relaxed all the atoms, and the meta-GGA LAK is a single point on r²SCAN's structures. Each functional's last run had a search for lower electronic states, and a free spin unless a note says otherwise. A hybrid gives the oxide the widest gap of these, and is the least suited to the metal. The learned potential PET-MAD relaxed 50 starts at this site. r²SCAN relaxed 8 of the resulting forms, and then the lowest with its ions moved as for a higher and a lower charge. HSE06 began from r²SCAN's lowest, from any near rival of another charge, and with those moves if a level lay near the Fermi level. Before r²SCAN's lowest form was chosen, another learned potential relaxed 64 distortions of the best so far, which gave no new form to try. The lattice is the clean stack's. Every formation energy includes r²SCAN's step to a 4×4×1 mesh, which is +0.06 eV. The oxide's band edges are its bulk's in the same functional, lined up by the potential at its inner atoms. A glass's lie in the tails of its bands. The cell is neutral, so any charge on the defect comes from the electrodes, whose Fermi level sets it. Every value is for this cell's 10.5 × 10¹³ defects per cm², with no correction to a lone defect. Inside the oxide that density favours smaller charges, lowers a positive defect's levels and raises a negative one's. No value has vibrations or temperature.", "known_errors": "Against 10 measured barriers for electrons, in stacks with stoichiometric interfaces, HSE06 was 1.34 eV off on average (42% of their size), mostly too low. That failed our check, as it did no better between like cases than predicting no change. Against 8 measured barriers for electrons, in stacks with oxidised interfaces, HSE06 was 0.80 eV off on average (25% of their size), mostly too low. That failed our check, as it did no better between like cases than predicting no change. A defect's shift of the barrier had the measured sign in 9 of 9 cases in HSE06, as a median over sites, though 7 of those medians were under 0.1 eV. No formation energy or size of a shift was checked. Where this model's barriers differ from a real gate's, a defect inside the oxide can take another charge there, and its energy differs by about its charge times that. In r²SCAN, doubling the cell's area (at one k-point) lowered the formation energies of charged defects inside the oxide by 0.07 to 0.21 eV in HfO₂ (four cases, averaging 3.5% of their mean size) and by 0.4 to 0.5 eV in SiO₂ (three, 23%). It moved two in amorphous Al₂O₃ by −0.1 and +0.7 eV, the second of which had rebuilt the small cell's glass, and two at an interface by up to 0.06 eV. A harder search, from other random starts, agreed within 0.02 eV in 22 of 23 sampled cases, and lowered one O vacancy in a glass by 1.4 eV (23%). Both used only PET-MAD. Further starts from another learned potential lowered 5 of 50 cases by over 0.1 eV, by a median of 0.4 eV (19%) and up to 4.8, and the method says whether this case had those. No search annealed, so a lower form can still be missed, above all in a glass.", "notes": ["With a free spin HSE06 makes a false magnet of this electrode (0.32 μB on its average atom), so its values here have no spin.", "Only places within 3 to 4 Å of one void were tried, and in a glass a search from 1 Å away has ended half an eV apart."], "conventions": "A formation energy exchanges atoms with H₂ molecules. Edges and peaks count from the Fermi level, and the near atoms' places from the defect, with z rising through the oxide from interface 1 to 2. The barrier runs from the Fermi level to the oxide's conduction edge, and HSE06's is for its own relaxed stack. The bands' shift fades towards a far electrode because the two are shorted. A peak is one in the density of Kohn–Sham states on the oxide's atoms near the defect, between −5 and +2.8 eV, and isn't a charge transition level. An orbital of both spins that lay wholly on those atoms would count as two states. The defect's charge state counts from the clean site, and is inferred from the count of electrons, the spin and the electrode's gain of Bader electrons, where those agree. Other charge states are given if they were found within 0.7 eV in r²SCAN, or 0.35 in HSE06. The electrode's gain is a tenth to four fifths of the charge, since the oxide's polarisation offsets part of it, and its outer layer can take part.", "formation_energy_eV": {"HSE06": 1.08, "LAK": 0.77, "r²SCAN": 0.93}, "inferred_charge_state": {"HSE06": "not clear", "LAK": "not clear", "r²SCAN": "not clear"}, "electron_barrier_of_the_clean_interface_eV": {"HSE06": 3.32, "LAK": 2.76, "r²SCAN": 3.07}, "agreement_of_the_functionals": {"formation_energy": "the same sign in all, with a spread of 0.31 eV, or 33% of its mean size"}, "relaxed_structure": {"HSE06": {"bonds_angstrom": {"H186": {"Si134": 1.46}}, "new_bonds_between_host_atoms_angstrom": {"Ru62–O172": 2.25, "Ru63–O172": 2.22, "O94–Si115": 1.62}, "broken_bonds_angstrom": {"O94–Si134": 3.88, "Si115–O172": 4.17}, "largest_move_of_a_host_atom_angstrom": {"within 5 Å": 2.96, "beyond": 0.2}, "near_atoms_angstrom": {"H186": [0.0, 0.0, 0.0], "Si134": [0.26, -0.11, 1.43], "O148": [1.69, -0.82, 1.63], "O159": [0.37, 1.36, 2.08], "O84": [-0.88, -0.99, 2.18], "O94": [-1.66, -0.77, -1.87], "O142": [-2.03, 1.68, -0.14], "O184": [0.82, -0.47, -2.62], "Si104": [-0.69, 0.12, -2.84], "O113": [-0.63, 1.7, -2.36], "O164": [-2.91, -1.14, 0.57], "Si115": [-2.58, -1.71, -0.92], "Si153": [2.71, -1.63, 0.72], "Si85": [-1.44, 2.65, -1.35], "Si102": [-2.5, -0.82, 2.09], "O86": [3.49, -0.67, -0.28], "O178": [2.01, -3.0, 0.03]}}, "r²SCAN": {"bonds_angstrom": {"H186": {"Si134": 1.46}}, "new_bonds_between_host_atoms_angstrom": {"Ru62–O172": 2.28, "Ru63–O172": 2.25, "Ru74–O172": 2.53, "O94–Si115": 1.62}, "broken_bonds_angstrom": {"O94–Si134": 3.87, "Si115–O172": 4.18}, "largest_move_of_a_host_atom_angstrom": {"within 5 Å": 2.93, "beyond": 0.23}}}, "other_minima_without_the_electronic_search": {"r²SCAN": [{"eV_higher": 1.35, "bonded_to": "one O"}, {"eV_higher": 1.4, "bonded_to": "nothing", "spin_in_the_oxide_muB": 1.0}, {"eV_higher": 1.64, "bonded_to": "one O"}, {"eV_higher": 1.75, "bonded_to": "one Si", "spin_in_the_oxide_muB": 0.2}]}, "electrons": {"HSE06": {"oxide_edges_nearest_the_defect_in_the_clean_stack_eV": {"valence": -4.17, "conduction": 3.3}, "those_edges_as_the_layer_of_defects_shifts_them_eV": {"valence": -4.03, "conduction": 3.45}, "peaks_that_it_adds_in_that_gap": "none found", "bader_electrons_gained_by_the_electrode": -0.62, "bader_charges": {"H186": -0.69, "Si134": 3.21}, "their_changes_from_the_clean_stack": {"Si134": -0.13}, "shift_of_the_oxide's_bands_eV_by_distance_from_that_interface": {"6 Å": 0.14, "10 Å": 0.14, "12 Å": 0.13, "15 Å": 0.1, "17 Å": 0.08}}, "LAK": {"oxide_edges_nearest_the_defect_in_the_clean_stack_eV": {"valence": -3.47, "conduction": 2.75}, "those_edges_as_the_layer_of_defects_shifts_them_eV": {"valence": -3.35, "conduction": 2.87}, "peaks_that_it_adds_in_that_gap": [{"eV": -3.33, "state": "filled", "states_on_the_near_atoms": 0.5, "mostly_on": ["H186", "O84", "O113", "O148"]}], "bader_electrons_gained_by_the_electrode": -0.63, "bader_charges": {"H186": -0.72, "Si134": 3.28}, "their_changes_from_the_clean_stack": {"Si134": -0.11}, "spin_on_the_near_atoms_muB": 0.0, "shift_of_the_oxide's_bands_eV_by_distance_from_that_interface": {"6 Å": 0.11, "10 Å": 0.12, "12 Å": 0.1, "15 Å": 0.09, "17 Å": 0.06}}, "r²SCAN": {"oxide_edges_nearest_the_defect_in_the_clean_stack_eV": {"valence": -3.32, "conduction": 3.05}, "those_edges_as_the_layer_of_defects_shifts_them_eV": {"valence": -3.21, "conduction": 3.15}, "peaks_that_it_adds_in_that_gap": [{"eV": -3.09, "state": "filled", "states_on_the_near_atoms": 0.4, "mostly_on": ["H186", "O84", "O113", "O142"]}], "bader_electrons_gained_by_the_electrode": -0.61, "bader_charges": {"H186": -0.7, "Si134": 3.24}, "their_changes_from_the_clean_stack": {"Si134": -0.13}, "spin_on_the_near_atoms_muB": 0.0, "shift_of_the_oxide's_bands_eV_by_distance_from_that_interface": {"6 Å": 0.1, "10 Å": 0.11, "12 Å": 0.09, "15 Å": 0.08, "17 Å": 0.06}}}, "run_times": ["search of the defect's forms with the learned potential PET-MAD, 2 runs (186 atoms): 322 to 446 s each on 16 vCPUs (Intel Xeon).", "relaxation with r²SCAN, 11 runs (185 to 186 atoms): 163 to 1,318 s each on 16 vCPUs (AMD EPYC, AMD EPYC 9755, Intel Xeon, Intel Xeon 6975P-C).", "single point with r²SCAN, 4 runs (185 to 186 atoms): 195 to 1,170 s each on 16 vCPUs (AMD EPYC, AMD EPYC 9755, Intel Xeon 6975P-C).", "relaxations with a learned potential, and not DFT (186 atoms): 10 s on one shared H100.", "single point with HSE06, 2 runs (185 atoms): 45 to 1,002 s each on one H200.", "single point with HSE06, 2 runs (185 to 186 atoms): 44 to 47 s each on one H100.", "relaxation with HSE06, 2 runs (185 to 186 atoms): 19 to 31 s each on one H100.", "single point with LAK, 2 runs (185 to 186 atoms): 747 to 3,195 s each on 16 vCPUs (AMD EPYC, Intel Xeon)."]}